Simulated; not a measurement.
{"series": "Ru(CH3CH(CH2)CH3)Cl(CO)3* + H* → RuCl(CO)3* + CH3CH(CH3)CH3* (CH3CH(CH2)CH3 is isobutyl, C4H9), on the clean faces of conductors", "what_changes": "the face", "about": "These values are gathered from the members' own records, and the series may have further members that aren't given here. A pair of members is compared in the methods that have both. The methods disagree on it if two put it in opposite orders, each by more than any stated margin, and it's otherwise too close to tell if one is within that margin. Signs are counted likewise. A percentage is null where the mean size is within the margin. Agreement between methods doesn't show that they're right.", "quantities": [{"quantity": "the reaction's energy, in eV", "methods_and_checks": ["Plane-wave PAW DFT. rev-vdW-DF2 made the structures and vibrations, from starts that learned potentials proposed, and r²SCAN+rVV10, optB88-vdW and RPBE are single points on those structures. optB88-vdW is close kin to rev-vdW-DF2, so their agreement shows little, and RPBE has no dispersion, so it binds large fragments too weakly. A star marks what is adsorbed. Each fragment is alone in its cell on a clean face, where a film that grows is crowded and rough. Energies are electronic, with no zero-point energy unless they say so. Against 9 binding energies of H, O and small molecules on Ru, Rh and Ir, derived from measurements, the mean absolute error was 0.33 eV (29% of the mean size) in rev-vdW-DF2, 0.49 (43%) in r²SCAN+rVV10, 0.33 (29%) in optB88-vdW and 0.29 (25%) in RPBE. In rev-vdW-DF2, all of them were too strong. RPBE's error is mostly that of NH₃ and two alkanes, which it binds too weakly or not at all. In rev-vdW-DF2, 7 differences between them of over 0.2 eV (0.61 on average) were 25% off, and 100% had the right sign. So rev-vdW-DF2 missed our pass mark (0.2 eV and 25%, with differences under 50% off and 85% right in sign). Trends between faces are barely tested. No measured case had a halogen, a precursor or a large ligand, or was on Mo or a compound. In all 26 whole reactions that were checked against tabulated enthalpies (of metal halides, carbonyls and RuO₄), all four methods put the way from the gaseous precursor to the film too far uphill, by a mean 1.6 to 1.9 eV a molecule (47% to 57% of the mean size). Their spread doesn't show this error, and how it's shared among the steps is unknown."], "members": [{"member": "RuAl(100)", "rev-vdW-DF2": -0.94, "r²SCAN+rVV10": -1.08, "optB88-vdW": -0.75, "RPBE": -0.99}, {"member": "RuAl(110)", "note": "Ru(CH3CH(CH2)CH3)Cl(CO)3* has a ligand that touches its Ru only by another atom than the usual C, which is 2.55 Å away.", "rev-vdW-DF2": -0.18, "r²SCAN+rVV10": -0.08, "optB88-vdW": -0.24, "RPBE": -0.28}], "agreement": {"margin": 0.05, "all methods but RPBE": {"on_each_member's_sign": {"agree": 2, "disagree": 0}, "on_each_pair's_order": {"agree": 1, "disagree": 0}}, "all methods": {"on_each_member's_sign": {"agree": 2, "disagree": 0}, "on_each_pair's_order": {"agree": 1, "disagree": 0}}, "r²SCAN+rVV10 against rev-vdW-DF2": {"on_each_member's_sign": {"agree": 2, "disagree": 0}, "on_each_pair's_order": {"agree": 1, "disagree": 0}, "mean_difference": -0.02, "mean_absolute_difference_as_percent_of_the_mean_size": 21.4, "mean_absolute_difference_in_changes_between_members_as_percent_of_their_mean_size": 31.6}, "optB88-vdW against rev-vdW-DF2": {"on_each_member's_sign": {"agree": 2, "disagree": 0}, "on_each_pair's_order": {"agree": 1, "disagree": 0}, "mean_difference": 0.065, "mean_absolute_difference_as_percent_of_the_mean_size": 22.3, "mean_absolute_difference_in_changes_between_members_as_percent_of_their_mean_size": 32.9}, "RPBE against rev-vdW-DF2": {"on_each_member's_sign": {"agree": 2, "disagree": 0}, "on_each_pair's_order": {"agree": 1, "disagree": 0}, "mean_difference": -0.075, "mean_absolute_difference_as_percent_of_the_mean_size": 13.4, "mean_absolute_difference_in_changes_between_members_as_percent_of_their_mean_size": 6.6}}}, {"quantity": "the barrier, as the rise from the reactants to the highest of them, the top and the products, in eV", "methods_and_checks": ["Plane-wave PAW DFT. rev-vdW-DF2 made the structures and vibrations, from starts that learned potentials proposed, and r²SCAN+rVV10, optB88-vdW and RPBE are single points on those structures. optB88-vdW is close kin to rev-vdW-DF2, so their agreement shows little, and RPBE has no dispersion, so it binds large fragments too weakly. A star marks what is adsorbed. Each fragment is alone in its cell on a clean face, where a film that grows is crowded and rough. Energies are electronic, with no zero-point energy unless they say so. Against 15 barriers of small molecules on Ru, Rh, Ir and NiAl, derived from measurements (three are those of functionals that match molecular beams, one of them RPBE), the mean absolute error was 0.41 eV (46% of the mean size) in rev-vdW-DF2, 0.50 (55%) in r²SCAN+rVV10, 0.35 (39%) in optB88-vdW and 0.16 (18%) in RPBE. On average rev-vdW-DF2 put the 7 from the gas 0.56 eV (77%) too low, the 5 splittings on the surface 0.29 eV (31%) too low and the 3 recombinations 0.28 eV (22%) too high. In rev-vdW-DF2, 29 differences between them of over 0.2 eV (0.87 on average) were 58% off, and 86% had the right sign. So rev-vdW-DF2 missed our pass mark (0.2 eV and 25%, with differences under 50% off and 85% right in sign). RPBE met it. Trends between faces are barely tested. No measured case had a halogen, a precursor or a large ligand, or was on Mo or a silicide. In all 26 whole reactions that were checked against tabulated enthalpies (of metal halides, carbonyls and RuO₄), all four methods put the way from the gaseous precursor to the film too far uphill, by a mean 1.6 to 1.9 eV a molecule (47% to 57% of the mean size). Their spread doesn't show this error, and how it's shared among the steps is unknown."], "members": [{"member": "RuAl(100)", "rev-vdW-DF2": 1.56, "r²SCAN+rVV10": 1.64, "optB88-vdW": 1.59, "RPBE": 1.58}, {"member": "RuAl(110)", "note": "Ru(CH3CH(CH2)CH3)Cl(CO)3* has a ligand that touches its Ru only by another atom than the usual C, which is 2.55 Å away. ", "rev-vdW-DF2": 1.65, "r²SCAN+rVV10": 1.91, "optB88-vdW": 1.57, "RPBE": 1.56}], "agreement": {"margin": 0.05, "all methods but RPBE": {"on_each_member's_sign": {"agree": 2, "disagree": 0}, "on_each_pair's_order": {"agree": 0, "disagree": 0, "too_close_to_tell": 1}}, "all methods": {"on_each_member's_sign": {"agree": 2, "disagree": 0}, "on_each_pair's_order": {"agree": 0, "disagree": 0, "too_close_to_tell": 1}}, "r²SCAN+rVV10 against rev-vdW-DF2": {"on_each_member's_sign": {"agree": 2, "disagree": 0}, "on_each_pair's_order": {"agree": 1, "disagree": 0}, "mean_difference": 0.17, "mean_absolute_difference_as_percent_of_the_mean_size": 10.6, "mean_absolute_difference_in_changes_between_members_as_percent_of_their_mean_size": 200.0}, "optB88-vdW against rev-vdW-DF2": {"on_each_member's_sign": {"agree": 2, "disagree": 0}, "on_each_pair's_order": {"agree": 0, "disagree": 0, "too_close_to_tell": 1}, "mean_difference": -0.025, "mean_absolute_difference_as_percent_of_the_mean_size": 3.4, "mean_absolute_difference_in_changes_between_members_as_percent_of_their_mean_size": 122.2}, "RPBE against rev-vdW-DF2": {"on_each_member's_sign": {"agree": 2, "disagree": 0}, "on_each_pair's_order": {"agree": 0, "disagree": 0, "too_close_to_tell": 1}, "mean_difference": -0.035, "mean_absolute_difference_as_percent_of_the_mean_size": 3.4, "mean_absolute_difference_in_changes_between_members_as_percent_of_their_mean_size": 122.2}}}]}